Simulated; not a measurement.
{"material": "amorphous As₁₆Te₅₈Se₂₆", "family": "selector and phase-change alloys", "design": {"base": "Te", "second": "Se", "second_percent": 26, "third": "As", "third_percent": 16, "fourth": null, "fourth_percent": 0}, "nominal_atomic_percent": {"As": 16.0, "Se": 26.0, "Te": 58.0}, "method": "One cell of this glass. A learned potential (a NEP) made a melt of about 100 atoms at 1400 K. The DFT code then cooled it on r²SCAN+rVV10's own forces, from 1200 to 300 K at 14 K/ps under 0.3 GPa, at Γ, with large-core PAW datasets, a cutoff of 300 eV, a smearing of 0.15 eV, steps of 10 fs and a loose convergence of the electrons. It then relaxed the atoms and the volume at 0 K, with its usual datasets. One cell's values scatter about the glass's. The load was chosen to bring six trial glasses near their measured densities when a learned potential cooled them. So fast a quench leaves more disorder than a real glass has, and the composition may really crystallise or unmix. The DFT code calculated the cells in r²SCAN+rVV10 at Γ, without spin. A cell counts as relaxed if no force is over 0.15 eV/Å. A learned potential proposes how the ions follow a strain or a field, and directions in which it slides are pinned. That can leave one cell's modulus a fifth too high. The moduli are Voigt's averages, an upper bound. Neighbours are counted within 0.4 Å of the sum of their covalent radii but not across four-membered rings, and their means are over the atoms. The mean bond length averages each kind of bond's median. The formation energy is from the elements' crystals, in the same build and at the same cutoff but on their own k-meshes, with no correction. The electrons' responses are plain r²SCAN's. ε∞ and the Born charges are by perturbation theory, on a shifted 2×2×2 mesh. The spectrum is the DFT code's, of independent electrons on a 2×2×2 mesh, with the empty bands raised by HSE06's shift. Tauc's line is fitted where α is 100,000 to 400,000 per cm. The index is at 1550 nm, from that spectrum alone. The index leaves out the defects' absorption, below the Tauc gap or under 0.25 eV in r²SCAN. From that cut up to the foot of the range of Tauc's fit, or to 0.2 eV above the cut if that is higher, ε₂ is capped by a curve of Tauc's form, (1 − cut/E)², which is scaled to meet the spectrum there, so that ε₂ falls to zero with no step. That shape is a choice. The cut, and the share of ε₂ that the cap keeps, are the whole glass's. A nearly gapless cell's index can be a fifth from the others'. In plain r²SCAN this cell's gap is 0.78 eV at Γ, but 0.68 eV on the spectrum's mesh, so a gap at Γ overstates its band gap.", "check_against_measurements": "None of these values has been checked against measurements.", "atoms_in_the_cell": {"As": 16, "Se": 26, "Te": 58}, "density_g_per_cm3": 5.272, "youngs_modulus_gpa": null, "mean_coordination": 2.46, "mean_bond_length_angstrom": 2.664, "formation_energy_ev_per_atom": 0.072, "static_dielectric_constant": 27.668, "refractive_index": 3.943, "tauc_gap_ev": 0.831, "bulk_modulus_gpa": null, "shear_modulus_gpa": null, "electronic_dielectric_constant": 14.17, "hse06_gap_between_levels_at_gamma_ev": 1.115, "failures": [], "structure_relaxed_by_dft": {"cubic_cell_side_angstrom": 14.971, "positions_angstrom": {"As": [[0.756, 9.056, 0.718], [3.796, 13.193, 3.614], [1.654, 8.102, 8.959], [1.291, 1.492, 11.893], [5.986, 2.997, 14.274], [4.885, 5.269, 1.268], [14.796, 8.31, 5.948], [2.876, 5.794, 6.236], [8.553, 7.795, 9.084], [0.968, 8.607, 12.266], [3.97, 1.657, 2.522], [8.608, 2.924, 3.375], [7.571, 12.497, 14.781], [10.347, 11.995, 11.629], [11.609, 9.416, 8.199], [3.232, 8.136, 7.036]], "Se": [[9.415, 11.471, 9.38], [8.841, 10.502, 0.173], [1.476, 10.546, 8.751], [11.771, 2.632, 0.273], [8.698, 2.02, 5.597], [2.017, 9.397, 5.429], [1.132, 0.344, 13.983], [1.744, 11.305, 10.959], [13.159, 5.723, 8.759], [6.538, 8.795, 8.067], [7.484, 6.902, 11.022], [11.683, 13.936, 11.372], [3.756, 5.885, 14.127], [2.53, 9.04, 14.05], [6.776, 0.98, 13.11], [2.726, 11.269, 2.594], [11.626, 11.926, 5.512], [14.104, 8.718, 13.972], [2.474, 3.582, 2.282], [6.465, 4.143, 3.774], [5.269, 9.909, 4.78], [8.174, 11.875, 3.397], [14.075, 2.287, 11.662], [3.419, 2.949, 8.647], [8.04, 0.124, 8.741], [2.28, 0.078, 3.212]], "Te": [[10.439, 7.947, 13.518], [9.686, 14.752, 0.872], [1.708, 4.829, 8.386], [10.869, 2.075, 9.677], [12.113, 3.434, 7.546], [14.382, 0.358, 6.106], [0.014, 2.881, 2.795], [12.531, 14.435, 14.594], [3.652, 7.889, 10.723], [0.948, 14.331, 10.003], [7.008, 6.555, 0.385], [13.478, 14.632, 2.269], [6.444, 8.531, 2.642], [4.188, 12.694, 12.925], [14.228, 12.517, 11.304], [5.303, 9.966, 9.956], [13.089, 6.26, 1.43], [5.324, 11.099, 14.826], [3.861, 14.848, 7.389], [4.001, 7.221, 2.869], [14.255, 1.376, 8.941], [13.321, 11.194, 7.293], [8.513, 5.553, 7.63], [5.042, 4.379, 12.26], [9.777, 13.392, 7.769], [7.15, 0.474, 2.199], [12.736, 11.625, 14.481], [5.7, 4.391, 8.035], [8.279, 14.412, 4.469], [0.845, 5.904, 11.898], [2.945, 12.609, 6.075], [8.115, 8.963, 12.372], [8.421, 3.912, 14.869], [11.574, 1.002, 5.818], [9.05, 3.81, 10.745], [13.141, 4.5, 14.209], [7.933, 12.984, 12.172], [0.561, 11.782, 1.148], [5.845, 13.823, 9.063], [10.522, 4.739, 4.182], [13.411, 8.875, 3.802], [5.013, 2.354, 4.864], [3.675, 0.138, 14.172], [0.76, 6.093, 4.708], [11.578, 6.801, 11.263], [9.423, 8.964, 5.378], [6.529, 2.751, 10.143], [0.127, 3.192, 5.545], [7.633, 6.909, 5.212], [12.913, 9.083, 10.444], [10.974, 11.136, 1.627], [13.51, 11.732, 3.474], [7.354, 11.031, 5.62], [1.279, 4.853, 14.414], [10.414, 6.343, 1.918], [12.153, 7.093, 6.864], [9.304, 1.408, 13.597], [11.872, 2.126, 3.114]]}}, "notes_on_the_results": {"why_null": "Values of youngs_modulus_gpa, bulk_modulus_gpa and shear_modulus_gpa that aren't known to be sound are left out."}, "run_times": ["melt and quench on a learned NEP in LAMMPS, and an anneal on PET-MAD-S 1.6, of which only 4 hot melts are used here, 6 runs (100 atoms): 1,124 to 1,530 s each on 4 vCPUs (AMD EPYC).", "r²SCAN+rVV10 dynamics in the DFT code, for one of a quench's four stages, 16 runs (100 atoms): 191 to 358 s each on one H100.", "r²SCAN+rVV10 relaxation, 4 runs (100 atoms): 614 to 1,235 s each on 8 vCPUs (Intel Xeon).", "r²SCAN optical spectrum and HSE06 levels in the DFT code, 4 runs (100 atoms): 185 to 362 s each on 16 vCPUs (AMD EPYC, Intel Xeon).", "r²SCAN+rVV10 elastic constants in the DFT code, with the ions' moves proposed by the learned potential PET-MAD-S 1.6, 4 runs (100 atoms): 264 to 507 s each on 16 vCPUs (AMD EPYC, Intel Xeon).", "r²SCAN response to a field in the DFT code, 4 runs (100 atoms): 25 to 37 s each on one H100.", "r²SCAN+rVV10 force constants in the DFT code, along moves proposed by the learned potential PET-MAD-S 1.6, 4 runs (100 atoms): 173 to 341 s each on 16 vCPUs (AMD EPYC, Intel Xeon)."]}